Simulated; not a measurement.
{"formula": "SrGaAs", "space_group": "Pnma", "property": "Raman spectrum", "method": {"name": "harmonic modes at Γ, from force constants by displacements in r²SCAN+rVV10", "program": "The DFT code, with our own scripts for the modes and their symmetries", "known_error": "In our tests on 8 metals, half of 23 measured Raman lines were met within 2.1%, but three were 13 to 15% off."}, "notes": ["Only a few kinds of bond are examined in naming a mode's motion, so it may also stretch others.", "The lines' areas aren't calculated.", "The k-points can move a metal's low modes far: in our tests a denser mesh raised one by half in one metal, and made a large imaginary one real in another."], "caution": "Some of these results are doubtful; see the notes after them.", "values": {"lines_allowed_by_symmetry": 18, "strongest_line_cm-1": null, "strongest_line_percent_of_area": null, "strongest_line_efficiency_1e-9_per_cm_per_sr": null, "total_efficiency_1e-9_per_cm_per_sr": null, "lines": [{"frequency_cm-1": 47, "symmetry": "B1g", "kinetic_energy_and_motion": "As 52%, Sr 46%"}, {"frequency_cm-1": 65, "symmetry": "Ag", "kinetic_energy_and_motion": "Sr 62%, As 32%"}, {"frequency_cm-1": 98, "symmetry": "Ag", "kinetic_energy_and_motion": "Sr 77%, As 23%"}, {"frequency_cm-1": 105, "symmetry": "B2g", "kinetic_energy_and_motion": "Sr 74%, As 15%"}, {"frequency_cm-1": 111, "symmetry": "Ag", "kinetic_energy_and_motion": "Ga 74%"}, {"frequency_cm-1": 113, "symmetry": "B3g", "kinetic_energy_and_motion": "Sr 59%, As 40%"}, {"frequency_cm-1": 117, "symmetry": "B2g", "kinetic_energy_and_motion": "Ga 68%, Sr 28%"}, {"frequency_cm-1": 126, "symmetry": "B3g", "kinetic_energy_and_motion": "As 60%, Sr 40%"}, {"frequency_cm-1": 141, "symmetry": "B2g", "kinetic_energy_and_motion": "Ga 42%, As 30%, Sr 27%"}, {"frequency_cm-1": 154, "symmetry": "B2g", "kinetic_energy_and_motion": "Sr 51%, As 37%"}, {"frequency_cm-1": 160, "symmetry": "B1g", "kinetic_energy_and_motion": "Sr 48%, As 48%"}, {"frequency_cm-1": 162, "symmetry": "Ag", "kinetic_energy_and_motion": "As 56%, Sr 23%, Ga 21%; stretches Ga–As"}, {"frequency_cm-1": 169, "symmetry": "Ag", "kinetic_energy_and_motion": "Ga 51%, As 33%, Sr 16%"}, {"frequency_cm-1": 175, "symmetry": "B2g", "kinetic_energy_and_motion": "As 63%, Ga 19%, Sr 18%; stretches Ga–As"}, {"frequency_cm-1": 197, "symmetry": "B1g", "kinetic_energy_and_motion": "Ga 94%"}, {"frequency_cm-1": 208, "symmetry": "Ag", "kinetic_energy_and_motion": "Ga 48%, As 45%; stretches Ga–As"}, {"frequency_cm-1": 210, "symmetry": "B3g", "kinetic_energy_and_motion": "Ga 99%"}, {"frequency_cm-1": 215, "symmetry": "B2g", "kinetic_energy_and_motion": "As 51%, Ga 48%; stretches Ga–As"}], "optical_modes_by_where_symmetry_allows_them": {"Raman": "6Ag + 3B1g + 6B2g + 3B3g", "infrared": "5B1u + 2B2u + 5B3u", "neither Raman nor infrared": "3Au"}}, "structure": {"cell": {"a": 7.474, "b": 4.648, "c": 8.845}, "sites": [["Sr", "4c", 0.1279, 0.25, 0.1651], ["Ga", "4c", 0.4917, 0.25, 0.9299], ["As", "4c", 0.1611, 0.25, 0.8203]], "relaxed_in": "r²SCAN+rVV10", "starting_structure": "a calculated one from the Alexandria database"}, "ground_state": {"method": "r²SCAN+rVV10", "program": "dft", "energy_above_hull_meV_per_atom": 19, "magnetic_order": "none"}, "notes_on_the_results": {"notes": ["In r²SCAN+rVV10 the crystal has no gap, so any laser would be in resonance.", "A separate calculation of its harmonic spectrum, by frozen waves, found no imaginary mode at its own wavevectors.", "The remaining notes are on the crystal's structure and ground state.", "The ground state's bands, in r²SCAN+rVV10, touch or overlap only slightly, and that functional can close a real gap."]}, "run_times": {"this_property": ["r²SCAN+rVV10 finite-difference Γ-point phonons with their ground state (12 atoms, 280 k-points): 9.8 min on 16 vCPUs (Intel Xeon)."]}}